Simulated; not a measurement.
{"formula": "Rh2O3", "space_group": "R-3c", "property": "a calculation that gave no result", "of": "the cohesive energy, and the share of it that comes from correlation", "method": {"name": "AFQMC on cohesion, starting from the crystal as relaxed in r²SCAN", "program": "Our DFT code; VASP 6.6.1", "in_general": "Auxiliary-field quantum Monte Carlo (AFQMC), without a constraint, in a supercell of up to 168 electrons, carried to the infinite crystal by Hartree–Fock and the random-phase approximation (RPA). It leaves out vibrations and spin–orbit coupling. Our DFT code does the random walk, with harder atomic datasets than a ground state's, at their own cutoff. VASP gives Hartree–Fock and the RPA. Our own scripts choose the supercells, extrapolate in the basis and the k-mesh, and add the parts."}, "notes": ["Its times may leave out other runs that it had begun."], "structure": {"cell": {"a": 5.139, "c": 13.879}, "sites": [["Rh", "12c", 0, 0, 0.151], ["O", "18e", 0.2998, 0, 0.25]], "relaxed_in": "r²SCAN", "starting_structure": "a calculated one from the Materials Project"}, "notes_on_the_results": {"notes": ["Our DFT code calculated the energy by auxiliary-field quantum Monte Carlo (AFQMC) for the structure that r²SCAN relaxed, in a supercell of 10 atoms at one k-point, with a basis made from PBEsol's orbitals. VASP carried it to the infinite crystal by the random-phase approximation (RPA) on Hartree–Fock orbitals. There is no value, since the walk, which has no constraint, lost its mean phase in this supercell, so that its energy may be off by more than its error. Its energies give a cohesive energy of 4.80 ± 0.22 eV per atom, which is too unsure to count as a value. On the same structure, Hartree–Fock gives 1.71 eV per atom, and with the RPA's correlation on its orbitals it gives 3.77."]}, "run_times": {"this_calculation": ["Our DFT code, PBEsol ground state (10 atoms, 3×3×3 k-mesh): 1 s on 4 vCPUs (AMD EPYC).", "Our DFT code, free-projection AFQMC energy with its PBEsol orbitals, 2 runs (10 atoms, 1 k-point, 72 correlated electrons): 16 min (234 orbitals, statistical error of 1.9 meV per atom) and 38 min (432 orbitals, statistical error of 2.3 meV per atom) on 32 vCPUs."]}}